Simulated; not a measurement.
{"formula": "HfMn4Al8", "space_group": "I4/mmm", "property": "magnetic ground state among collinear orders", "method": {"name": "r²SCAN", "program": "dft", "known_error": "On metals of V to Ni other than oxides and halides in our tests, it told rightly whether a magnet has a net moment or is an antiferromagnet in 82 of 96, made strong magnets' net moments 14% too large on average, and gave moments to 13 of 22 that have no magnetic order. Its competing phases and elements may have used any of our builds. Put on one zero, their energies agreed within 0.13 meV per atom in nine of ten, but about one magnetic run in fifty ended in another state."}, "notes": ["The moments are spins alone, and a site's is that within a sphere whose radius is about 0.4 of its atom's shortest bond.", "A label such as Al1 counts that element's sites, in the structure's order.", "The values with spin–orbit coupling rest on a further run, with no atom moved and the spins started along c. All the others leave it out.", "Moments that are too large can reverse the polarisation's sign, as they do in iron.", "In our tests r²SCAN made most magnetic metals' net moments too large, a few by over half. A weak moment can be several times too large, and even a large one may not be real."], "caution": "Some of these results are doubtful; see the notes after them.", "values": {"magnetic_order": "ferromagnetic", "kind_of_order_is_decided_in_this_method": false, "net_moment_μB_per_formula_unit": 9.52, "magnetisation_T": 0.58, "site_moments_μB": {"Hf": -0.27, "Mn": 2.6, "Al1": -0.05, "Al2": -0.07}, "spin_polarisation_at_fermi_level_percent": -43, "with_spin_orbit": {"sizes_of_spin_moments_μB": {"Hf": 0.27, "Mn": 2.59}, "net_spin_moment_μB_per_formula_unit": 9.46}, "without_it_on_the_same_k_points": {"sizes_of_spin_moments_μB": {"Hf": 0.27, "Mn": 2.6}, "net_spin_moment_μB_per_formula_unit": 9.47}, "list_of_orders": [{"order": "parallel spins", "energy_meV_per_magnetic_atom": 0}, {"order": "spins opposed in all of the Mn–Mn pairs at 2.57 Å, all at 4.32 Å and none at 6.11 Å", "energy_meV_per_magnetic_atom": 30}, {"order": "spins opposed in none of the Mn–Mn pairs at 2.57 Å, 1/4 at 4.32 Å and half at 6.11 Å", "energy_meV_per_magnetic_atom": 38}, {"order": "spins opposed in half of the Mn–Mn pairs at 2.57 Å, half at 4.32 Å and half at 6.11 Å", "energy_meV_per_magnetic_atom": 47}]}, "structure": {"cell": {"a": 8.643, "c": 5.149}, "sites": [["Hf", "2a", 0, 0, 0], ["Mn", "8f", 0.25, 0.25, 0.25], ["Al", "8i", 0.3375, 0, 0], ["Al", "8j", 0.2802, 0.5, 0]], "relaxed_in": "r²SCAN", "starting_structure": "a calculated one, made by putting other elements into a structure from the Materials Project or the Crystallography Open Database and relaxing it with the learned potential PET-OMat"}, "ground_state": {"method": "r²SCAN", "program": "dft", "energy_above_hull_meV_per_atom": 34}, "notes_on_the_results": {"notes": ["By their coarse meshes of k-points, the list's energies can be several meV off.", "The polarisation is averaged over about 0.1 eV, and is negative since it favours the minority spin.", "The magnetic order is undecided, since the lowest states are too close to rank with confidence. One of them has opposed spins and no net moment, and the values are for another. The opposed moments on Hf are too small to count in the order's name, and over 0.5 μB they would make it ferrimagnetic.", "This is the lowest state found from 16 collinear starts. The list's distances and energies, per Mn, are from rougher runs with fewer k-points, on the structure relaxed from parallel spins. With the two compared states relaxed and with the full k-points, the best other state lies 3.2 meV per Mn higher. The list leaves out further states, from +48 up.", "The best other state, which lay at +30 meV per Mn in the rougher runs, has relaxed into a structure that differs from the ground state's by a strain of up to 2.8% and shifts of up to 0.02 Å. A start with parallel spins that is relaxed from there reaches no clearly lower form."]}}